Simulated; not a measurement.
{"formula": "K2TlTaTe4", "space_group": "I-4", "property": "effective masses", "method": {"name": "r²SCAN+rVV10 without spin–orbit coupling or phonons, as the bare bands' conductivity masses, averaged over each edge's carriers at 300 K", "program": "The DFT code and BoltzTraP2 26.3.1", "known_error": "We have no test on bands as narrow as its holes', whose masses depend strongly on the functional, and whose real carriers often hop as small polarons, while in our tests the electrons' masses of 12 semiconductors were 8% off HSE06's."}, "notes": ["A carrier's mass is the harmonic mean over directions.", "The distance to the next band is the least at one k-point, among the states within 0.1 eV of the edge.", "Spin–orbit coupling on its heavy atoms can change the masses markedly.", "Coordinates of k are in the reciprocal axes of the conventional cell.", "The remaining notes are on the crystal's structure and ground state.", "The gap in r²SCAN+rVV10 is typically 20 to 30% too narrow, by our tests."], "values": {"electron_mass_mₑ": 1.1, "electron_masses_by_direction_mₑ": {"in the ab plane": 0.82, "along c": 4.1}, "electron_density_of_states_mass_mₑ": 1.3, "effective_density_of_conduction_states_at_300_K_per_cm3": 3.8e+19, "conduction_bottom_at": "zone-boundary point k = (1, 0, 0)", "distance_to_the_next_conduction_band_eV": 0.63, "hole_mass_mₑ": 3.3, "hole_masses_by_direction_mₑ": {"in the ab plane": 3.3, "along c": 3.4}, "hole_density_of_states_mass_mₑ": 6.3, "effective_density_of_valence_states_at_300_K_per_cm3": 4e+20, "valence_top_at": "near k = (0.12, 0.19, 0)", "distance_to_the_next_valence_band_eV": 0.48}, "structure": {"cell": {"a": 8.805, "c": 8.564}, "sites": [["K", "2a", 0, 0, 0], ["K", "2c", 0, 0.5, 0.25], ["Tl", "2b", 0, 0, 0.5], ["Ta", "2d", 0, 0.5, 0.75], ["Te", "8g", 0.1706, 0.3196, 0.5828]], "relaxed_in": "r²SCAN+rVV10", "starting_structure": "a calculated one from the Alexandria database"}, "ground_state": {"method": "r²SCAN+rVV10", "program": "dft", "energy_above_hull_meV_per_atom": 109, "magnetic_order": "none"}, "notes_on_the_results": {"notes": ["The valence band comes within 0.02 eV of its top at Γ too."]}, "run_times": {"this_property": ["r²SCAN+rVV10 single point with band energies, 2 runs (8 atoms, 3×3×3 k-mesh): 9 s (bands at 1 k-point) and 17 s (bands at 32 k-points) on 4 vCPUs (Intel Xeon).", "r²SCAN+rVV10 single point with band energies, 4 runs (8 atoms, 3×3×3 k-mesh): from 12 s (bands at 224 k-points) to 40 s (bands at 320 k-points) on 16 vCPUs, summing to 1.8 min.", "BoltzTraP2, band interpolation and Boltzmann transport (8 atoms, 5 bands, 484 irreducible k-points): 6 s on 4 vCPUs (AMD EPYC).", "Together these used 31 vCPU-minutes."]}}